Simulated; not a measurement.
{"formula": "Zr6CuO", "space_group": "P-1", "property": "electric field gradients and quadrupole couplings", "method": {"name": "r²SCAN", "program": "dft", "known_error": "In our tests on 74 crystals, 83 quadrupole couplings of various elements lay typically 10% from the measured ones, and within 25% four times in five, though small ones can be far off."}, "notes": ["The gradients are for atoms at rest. Vzz is the tensor's principal value of largest size. A coupling is the size of eQVzz/h, for the isotope's tabulated quadrupole moment Q (Stone, IAEA, INDC(NDS)-0833, 2021). A site's number counts its element's sites in the structure's order.", "The remaining notes are on the crystal's structure and ground state.", "r²SCAN binds monovalent Cu in oxides too weakly against divalent Cu and the metal, by about 0.1 eV for each Cu atom in our test against measurement. So it makes Cu₂O unstable against CuO and Cu, though the real one is stable."], "caution": "Some of these results are doubtful; see the notes after them.", "values": {"sites": {"Zr1": {"Vzz_1e21_V_per_m2": 8.52, "asymmetry": 0.75, "isotope": "91Zr", "quadrupole_coupling_size_MHz": 36.2, "highest_NQR_line_MHz": 9.98}, "Zr2": {"Vzz_1e21_V_per_m2": 8.09, "asymmetry": 0.54, "isotope": "91Zr", "quadrupole_coupling_size_MHz": 34.4, "highest_NQR_line_MHz": 9.83}, "Zr3": {"Vzz_1e21_V_per_m2": 5.36, "asymmetry": 0.69, "isotope": "91Zr", "quadrupole_coupling_size_MHz": 22.8, "highest_NQR_line_MHz": 6.35}, "Cu": {"Vzz_1e21_V_per_m2": 3.49, "asymmetry": 0.33, "Vzz_axis": "at 23° to its shortest bond (to Zr)", "isotope": "63Cu", "quadrupole_coupling_size_MHz": 18.5, "highest_NQR_line_MHz": 9.44}, "O": {"Vzz_1e21_V_per_m2": 1.54, "asymmetry": 0.59, "isotope": "17O", "quadrupole_coupling_size_MHz": 0.951, "highest_NQR_line_MHz": 0.269}}}, "structure": {"cell": {"a": 5.058, "b": 5.721, "c": 5.876, "alpha": 81.24, "beta": 66.45, "gamma": 89.15}, "sites": [["Zr", "2i", 0.0965, 0.6347, 0.7589], ["Zr", "2i", 0.2557, 0.1723, 0.4952], ["Zr", "2i", 0.4287, 0.7174, 0.1498], ["Cu", "1a", 0, 0, 0], ["O", "1h", 0.5, 0.5, 0.5]], "relaxed_in": "r²SCAN", "starting_structure": "a calculated one from the Alexandria database"}, "ground_state": {"method": "r²SCAN", "program": "dft", "energy_above_hull_meV_per_atom": 90, "magnetic_order": "none"}, "notes_on_the_results": {"notes": ["By Löwdin's projections, Cu's d orbitals hold 9.65 electrons, and dxy + dx²−y² − (dxz + dyz)/2 − dz² is +0.02, with z along the axis of Vzz. These counts move charge from anions to cations, so they compare only between sites with like neighbours, and to about 0.03 electron. A positive imbalance makes Vzz more positive, but uneven p orbitals, which aren't counted, often outweigh it.", "At Zr1, Zr2, Zr3 and O, a coarser mesh of k-points may change the gradient by up to a quarter, or by 0.04 × 10²¹ V/m² where it is small."]}, "run_times": {"this_property": ["r²SCAN single point with electric field gradients, 2 runs (8 atoms): 29 s (1,386 k-points) and 66 s (2,744 k-points) on 16 vCPUs (AMD EPYC).", "r²SCAN single point (8 atoms, 640 k-points): 21 s on 16 vCPUs (AMD EPYC).", "Together these used 31 vCPU-minutes."]}}